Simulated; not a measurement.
{"material": "amorphous Al₅₄Hf₂₅La₂₁ oxide", "family": "amorphous high-κ oxides", "design": {"base": "Al", "second": "Hf", "second_percent": 25, "third": "La", "third_percent": 21, "fourth": null, "fourth_percent": 0, "nitrogen": 0}, "nominal_atomic_percent": {"Al": 20.57, "Hf": 9.52, "La": 8.0, "O": 61.9}, "method": "One cell of this glass, which learned potentials quenched from the melt and DFT then relaxed. One cell's values scatter about the glass's. Springs kept the hot anions from pairing. So fast a quench leaves more disorder than a real glass has, and the composition may really crystallise or unmix. VASP then calculated the cells in r²SCAN+rVV10 at one k-point, without spin. A cell counts as relaxed if no force is over 0.15 eV/Å. A learned potential proposes how the ions follow a strain or a field, and directions in which it slides are pinned. That can leave one cell's modulus a fifth too high. The moduli are Voigt's averages, an upper bound. Neighbours are counted within 1.32 times the cation's usual distance to its three nearest anions, and their means are over the cations. The mean bond length averages each kind of bond's median. The formation energy is from the elements' crystals and molecules, whose runs had their own cutoff and k-meshes, with no correction. The electrons' responses are plain r²SCAN's. The spectrum is of independent electrons on a finer mesh, with the empty bands raised by HSE06's shift. Tauc's line is fitted where α is 30,000 to 200,000 per cm, and no gap is given where it ends well below the cells' lowest transitions. The index is at 633 nm, from ε∞ in a finite field, with that spectrum's dispersion.", "check_against_measurements": {"summary": "Against measurements on dense films and bulk glasses of oxides and oxynitrides, this method's mean error, and its root-mean-square error in a change, were: density 1% low and 5% (45 cases); Young's modulus 18% low and 21% (29 cases); index 1% high and 3% (34 cases); dielectric constant κ 3% low and 37% (76 cases); Tauc gap 13% low and 23% (31 cases, and 1 with no value). Over amorphous materials of all sorts, they were 1% high and 2% for 50 bond lengths, and 1% high and 13% for 53 coordination numbers. No formation energy or thermal conductivity was compared.", "properties": {"density": {"bar": "met", "least_change_taken_as_resolved": "12%"}, "Young's modulus": {"bar": "missed, with an error in a change of 21% (23% among films), against a bar of 11% and 64% for predicting no change", "least_change_taken_as_resolved": "26%"}, "refractive index": {"bar": "missed, with an error in a change of 4.1% among films, against a bar of 3.5% and 19% for predicting no change", "least_change_taken_as_resolved": "7%"}, "dielectric constant κ": {"bar": "missed, with an error in a change of 37% (45% among films), against a bar of 15% and 90% for predicting no change", "least_change_taken_as_resolved": "57%"}, "Tauc gap": {"bar": "missed, with an error in a change of 23%, against a bar of 9% and 39% for predicting no change", "least_change_taken_as_resolved": "26%"}, "mean bond length": {"bar": "missed, with an error in a change of 2.7% among films, against a bar of 2% and 22% for predicting no change", "least_change_taken_as_resolved": "4%"}, "mean coordination number": {"bar": "missed, with an error in a change of 13% (15% among films), against a bar of 10% and 69% for predicting no change", "least_change_taken_as_resolved": "17%"}}}, "atoms_in_the_cell": {"Al": 20, "Hf": 9, "La": 8, "O": 60}, "density_g_per_cm3": 5.781, "youngs_modulus_gpa": 142.62, "mean_coordination": 5.622, "mean_bond_length_angstrom": 2.118, "formation_energy_ev_per_atom": -3.511, "static_dielectric_constant": 14.174, "refractive_index": 1.886, "tauc_gap_ev": 5.918, "bulk_modulus_gpa": 113.023, "shear_modulus_gpa": 55.292, "electronic_dielectric_constant": 3.48, "hse06_gap_between_levels_at_gamma_ev": 5.729, "failures": [], "structure_from_the_learned_potential": {"cubic_cell_side_angstrom": 10.672, "positions_angstrom": {"Al": [[3.809, 0.918, 3.812], [1.95, 9.684, 5.048], [7.12, 8.31, 7.314], [2.232, 1.288, 7.443], [5.113, 3.464, 5.051], [7.211, 1.136, 0.407], [3.84, 5.396, 6.879], [10.013, 6.369, 3.704], [1.026, 1.589, 4.503], [4.284, 7.67, 9.009], [9.308, 10.361, 7.647], [1.879, 6.783, 4.948], [7.894, 2.213, 8.105], [9.498, 5.532, 0.924], [4.518, 5.663, 3.391], [5.241, 2.981, 1.888], [4.977, 2.692, 8.095], [6.207, 6.495, 1.02], [9.905, 9.948, 4.584], [10.134, 7.658, 6.865]], "Hf": [[7.41, 7.786, 3.628], [0.553, 4.308, 6.333], [1.243, 5.973, 9.337], [4.512, 8.318, 5.373], [1.367, 9.194, 9.225], [7.315, 4.005, 10.392], [5.287, 10.407, 8.464], [3.94, 4.79, 10.524], [5.706, 9.84, 1.779]], "La": [[8.899, 3.139, 3.781], [2.221, 7.786, 1.778], [9.131, 8.8, 0.559], [7.38, 5.277, 6.339], [1.76, 3.872, 2.249], [2.813, 0.795, 0.52], [0.044, 2.639, 9.516], [6.656, 0.469, 5.31]], "O": [[10.125, 9.418, 6.337], [7.722, 3.945, 8.334], [9.291, 1.427, 7.457], [8.115, 1.88, 9.822], [5.752, 0.311, 10.453], [0.666, 7.607, 8.131], [1.432, 0.512, 8.804], [3.87, 9.399, 1.324], [1.042, 9.461, 0.463], [8.261, 9.542, 4.324], [5.991, 8.48, 8.685], [5.015, 6.617, 10.307], [9.857, 4.924, 2.555], [2.552, 7.47, 9.926], [5.023, 9.944, 6.497], [3.817, 1.392, 8.251], [6.936, 2.602, 1.344], [8.334, 6.161, 4.416], [5.039, 5.356, 5.164], [3.16, 5.207, 8.603], [2.255, 1.473, 3.228], [2.316, 5.354, 5.929], [10.024, 1.029, 4.347], [0.709, 9.343, 3.888], [6.518, 7.742, 5.713], [6.881, 3.067, 4.965], [5.37, 3.582, 9.517], [9.264, 7.619, 2.6], [0.042, 6.611, 5.539], [0.048, 4.859, 8.203], [5.793, 9.211, 3.719], [1.118, 6.369, 3.37], [2.36, 8.252, 5.913], [9.327, 3.972, 0.142], [4.568, 3.783, 3.34], [5.001, 1.106, 2.476], [6.307, 1.577, 7.667], [1.005, 2.066, 0.787], [9.891, 9.641, 9.125], [1.411, 2.803, 7.301], [6.824, 8.209, 1.329], [0.763, 3.313, 4.462], [3.429, 5.632, 1.808], [3.487, 9.914, 4.267], [8.512, 7.254, 7.419], [4.351, 7.083, 7.242], [4.686, 3.794, 6.83], [1.75, 0.594, 5.852], [3.508, 7.073, 4.016], [3.757, 2.94, 0.889], [9.314, 4.054, 5.805], [4.57, 1.744, 5.125], [10.641, 6.664, 0.206], [7.792, 10.586, 1.456], [1.79, 4.55, 10.643], [5.755, 4.667, 1.024], [7.595, 10.001, 7.34], [5.977, 6.479, 2.827], [7.834, 5.969, 0.385], [3.576, 9.443, 8.94]]}}, "structure_relaxed_by_dft": {"cubic_cell_side_angstrom": 10.66, "positions_angstrom": {"Al": [[3.798, 0.918, 3.806], [1.95, 9.674, 5.044], [7.102, 8.303, 7.305], [2.228, 1.287, 7.434], [5.089, 3.459, 5.046], [7.207, 1.141, 0.409], [3.836, 5.394, 6.875], [10.006, 6.352, 3.701], [1.012, 1.588, 4.502], [4.289, 7.671, 9.004], [9.299, 10.351, 7.641], [1.878, 6.782, 4.949], [7.883, 2.224, 8.077], [9.492, 5.528, 0.918], [4.503, 5.659, 3.385], [5.235, 2.973, 1.894], [4.968, 2.691, 8.087], [6.207, 6.488, 1.018], [9.889, 9.935, 4.577], [10.113, 7.643, 6.859]], "Hf": [[7.406, 7.77, 3.624], [0.55, 4.312, 6.32], [1.243, 5.96, 9.319], [4.511, 8.31, 5.36], [1.384, 9.166, 9.199], [7.307, 3.999, 10.378], [5.293, 10.407, 8.448], [3.933, 4.781, 10.511], [5.712, 9.823, 1.77]], "La": [[8.874, 3.157, 3.774], [2.227, 7.771, 1.776], [9.171, 8.824, 0.584], [7.347, 5.278, 6.332], [1.764, 3.851, 2.246], [2.806, 0.779, 0.506], [0.038, 2.637, 9.496], [6.635, 0.472, 5.284]], "O": [[10.103, 9.399, 6.33], [7.705, 3.952, 8.319], [9.292, 1.43, 7.463], [8.082, 1.902, 9.803], [5.747, 0.314, 10.445], [0.67, 7.584, 8.11], [1.431, 0.502, 8.792], [3.872, 9.388, 1.318], [1.048, 9.438, 0.458], [8.245, 9.528, 4.32], [5.982, 8.478, 8.682], [5.015, 6.611, 10.3], [9.856, 4.916, 2.547], [2.565, 7.459, 9.897], [5.029, 9.928, 6.486], [3.81, 1.39, 8.251], [6.931, 2.599, 1.355], [8.325, 6.132, 4.4], [5.025, 5.354, 5.156], [3.155, 5.198, 8.591], [2.245, 1.476, 3.228], [2.312, 5.358, 5.934], [9.998, 1.03, 4.336], [0.711, 9.338, 3.88], [6.515, 7.733, 5.701], [6.854, 3.041, 4.94], [5.363, 3.575, 9.51], [9.27, 7.614, 2.614], [0.036, 6.594, 5.536], [0.045, 4.844, 8.197], [5.781, 9.196, 3.716], [1.123, 6.349, 3.374], [2.356, 8.246, 5.916], [9.324, 3.97, 0.142], [4.542, 3.781, 3.337], [5.017, 1.106, 2.494], [6.295, 1.577, 7.655], [0.994, 2.052, 0.784], [9.885, 9.613, 9.109], [1.426, 2.809, 7.285], [6.829, 8.197, 1.339], [0.76, 3.312, 4.47], [3.43, 5.621, 1.804], [3.484, 9.904, 4.262], [8.493, 7.241, 7.406], [4.36, 7.071, 7.238], [4.691, 3.801, 6.828], [1.737, 0.593, 5.846], [3.496, 7.067, 4.008], [3.758, 2.925, 0.888], [9.29, 4.053, 5.806], [4.531, 1.748, 5.136], [10.647, 6.657, 0.212], [7.789, 10.583, 1.459], [1.793, 4.539, 10.632], [5.749, 4.656, 1.025], [7.579, 9.999, 7.344], [5.966, 6.47, 2.82], [7.828, 5.957, 0.392], [3.57, 9.44, 8.921]]}}, "run_times": ["melt and quench on the learned potential PET-MAD-S 1.6 (with VASP's single points, to correct its pressure), 6 runs (97 to 100 atoms): 6,725 to 9,910 s each on 4 vCPUs (AMD EPYC).", "r²SCAN+rVV10 relaxation in VASP, 6 runs (97 to 100 atoms): 473 to 850 s each on 16 vCPUs (AMD EPYC, Intel Xeon).", "r²SCAN response to a field in VASP, 4 runs (97 to 100 atoms): 1,318 to 2,296 s each on 16 vCPUs (AMD EPYC, Intel Xeon).", "r²SCAN+rVV10 force constants in VASP, 4 runs (97 to 100 atoms): 738 to 1,584 s each on 16 vCPUs (AMD EPYC).", "r²SCAN+rVV10 elastic constants in VASP, 6 runs (97 to 100 atoms): 1,254 to 2,341 s each on 16 vCPUs (AMD EPYC, Intel Xeon).", "HSE06 levels in VASP, 4 runs (97 to 100 atoms): 268 to 291 s each on 16 vCPUs (AMD EPYC, Intel Xeon).", "r²SCAN optical spectrum in VASP, 4 runs (97 to 100 atoms): 588 to 1,037 s each on 16 vCPUs (AMD EPYC)."]}